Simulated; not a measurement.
{"formula": "Hg4Te3S", "space_group": "P-4m2", "property": "surface energy and work function", "of": {"face": "(0 0 1)", "terminations": ["half a plane of Hg, with Te at 1.67 Å, Hg at 3.33 Å and S at 4.64 Å beneath it as cut", "half a plane of Hg, with Te at 1.68 Å, Hg at 3.36 Å, Te at 5.03 Å, Hg at 6.69 Å and S at 8.00 Å beneath it as cut"]}, "method": {"name": "r²SCAN+rVV10 on a slab", "program": "dft", "known_error": "In our r²SCAN tests, work functions were 0.2 eV too low on average and up to 0.7 (37 faces of 16 crystals), and five elements' mean surface energies within 21% of measurement; compounds' are untested."}, "notes": ["The surface stress is rough: in our test on one face of a metal, it went from 0.8 to 1.9 N/m with the mesh and the thickness.", "The cut leaves half of one plane on each side, and a face that ends in a whole plane can have very different values.", "The cut breaks 9.8 Hg–Te (2.81 to 2.82 Å) bonds per nm², for the two new faces together.", "The slab's two sides differ, so its energy and stress are their means, and any pair of numbers is in the order of the terminations.", "The slab is bare and stoichiometric. A learned potential (PET-OMat) chose its cut and starting positions, from which r²SCAN+rVV10 relaxed it, with its middle held. A reconstruction may have been missed, and no other thickness was tried.", "The values leave out spin–orbit coupling."], "caution": "Some of these results are doubtful; see the notes after them.", "structure": {"cell": {"a": 4.521, "c": 12.639}, "sites": [["Hg", "2g", 0, 0.5, 0.1328], ["Hg", "2g", 0, 0.5, 0.6036], ["Te", "1a", 0, 0, 0], ["Te", "2f", 0.5, 0.5, 0.2648], ["S", "1d", 0, 0, 0.5]], "relaxed_in": "r²SCAN+rVV10", "starting_structure": "a calculated one, made by putting other elements into a structure from the Materials Project or the Crystallography Open Database and relaxing it with the learned potential PET-OMat", "slab": {"atoms": 16, "thickness_A": 12.6, "surface_cell": {"a": 6.39, "b": 6.39, "gamma": 90.0}}}, "values": {"mean_surface_energy_J_per_m2": 0.23, "work_function_eV": null, "mean_tensile_surface_stress_averaged_over_directions_N_per_m": 0.3, "outer_atoms_move_out_from_slab_middle_A": [{"Hg": -1.46}, {"Hg": -1.46}]}, "ground_state": {"method": "r²SCAN+rVV10", "program": "dft", "energy_above_hull_meV_per_atom": 30, "magnetic_order": "none"}, "notes_on_the_results": {"notes": ["The crystal has next to no gap, but the slab has one of 0.97 eV, and its Fermi level is taken at the middle of that. So its levels are unreliable, and aren't given as values.", "Relaxing moves Hg atoms by up to 1.5 Å, so the values are of a face that has rearranged, and may no longer end as it was cut.", "The atoms of so soft a crystal can stay where the learned potential left them, with forces under the limit, so the outer atoms' moves are unsure.", "Another cut of this face gives 0.24 J/m², as the mean of its two sides.", "The remaining notes are on the crystal's structure and ground state.", "The ground state's bands, in r²SCAN+rVV10, touch or overlap only slightly, and that functional can close a real gap."]}, "run_times": {"this_property": ["The learned potential PET-OMat, first guess at the structure, which DFT may not use (8 atoms): 12 s on 4 vCPUs (AMD EPYC).", "The learned potential PET-OMat, screening and relaxations of candidate slabs, 3 runs (at most 112 atoms): from 23 s (1 face) to 4.0 min (14 faces) on 16 vCPUs (AMD EPYC), summing to 5.3 min.", "r²SCAN+rVV10 relaxation in a fixed cell, 5 runs (cell with vacuum): from 30 s (16 atoms, 36 k-points, 5 steps) to 2.2 min (32 atoms, 18 k-points, 8 steps) on 16 vCPUs (AMD EPYC), summing to 6.0 min.", "r²SCAN+rVV10 single point, 8 runs: from 25 s (16 atoms, 81 k-points, cell with vacuum) to 93 s (24 atoms, 60 k-points, cell with vacuum) on 16 vCPUs (AMD EPYC), summing to 6.8 min.", "r²SCAN+rVV10 single point with band energies, 4 runs (cell with vacuum): from 36 s (16 atoms, 81 k-points, bands at 13 k-points) to 1.8 min (24 atoms, 60 k-points, bands at 18 k-points) on 16 vCPUs (AMD EPYC), summing to 4.5 min.", "Together these used 6.1 vCPU-hours.", "These runs were for 5 cuts of its faces together."]}}